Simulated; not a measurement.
{"formula": "GaTe", "space_group": "C2/m", "property": "relaxed structure and ground state", "method": {"name": "revPBE+D3", "program": "dft", "in_general": "The crystal is relaxed with density functional theory in a plane-wave PAW code, using revPBE+D3, with spin. That is revPBE, a GGA functional, with the D3(BJ) correction for dispersion forces. DFT starts from a learned potential's guess (PET-MAD or PET-OMat) where that lies near the starting structure, and from the starting structure too where the guess goes far. A few collinear magnetic orders are tried wherever a moment survives, and the relaxation keeps the starting symmetry unless such an order lowers it. All this is at 0 K, for perfectly ordered crystals, without zero-point energy, spin–orbit coupling or a Hubbard U.", "caveats": ["Spin–orbit coupling, which is left out, may narrow this gap. In our tests on 257 tellurides, pooled over methods from PBE and r²SCAN to hybrids and G₀W₀, it took 0.2 eV off the gap in the median, and up to 0.6."]}, "values": {"volume_Å3_per_atom": 28.83, "density_g_per_cm3": 5.68, "formation_energy_eV_per_atom": -0.295, "band_gap_eV": 0.82, "least_direct_gap_eV": 0.84, "magnetic_order": "none"}, "structure": {"cell": {"a": 16.883, "b": 4.087, "c": 10.249, "beta": 102}, "sites": [["Ga", "4i", 0.0638, 0, 0.0823], ["Ga", "4i", 0.256, 0, 0.7019], ["Ga", "4i", 0.3637, 0, 0.577], ["Te", "4i", 0.0369, 0, 0.3325], ["Te", "4i", 0.3475, 0, 0.3143], ["Te", "4i", 0.3395, 0, 0.9537]], "relaxed_in": "revPBE+D3", "starting_structure": "a measured one from the Crystallography Open Database", "before_relaxation": {"space_group": "C2/m", "cell": {"a": 17.404, "b": 4.077, "c": 10.458, "beta": 104.44}, "sites": [["Ga", "4i", 0.0632, 0, 0.0827], ["Ga", "4i", 0.2589, 0, 0.6994], ["Ga", "4i", 0.3626, 0, 0.5809], ["Te", "4i", 0.0403, 0, 0.3274], ["Te", "4i", 0.3417, 0, 0.3223], ["Te", "4i", 0.3434, 0, 0.9487]]}}, "measured": ["Measured at an unlisted temperature: a = 17.404 Å, b = 4.077 Å, c = 10.458 Å and β = 104.44° (Julien-Pouzol et al., Acta Crystallographica B 35, 2848, 1979; COD 2107252). The relaxed volume is 3.7% smaller. In the measured cell, the relaxed fractional coordinates put every atom within 0.15 Å of its measured place."], "notes_on_the_results": {"notes": ["Relaxed GaTe: space group C2/m, 12 atoms in the primitive cell, 28.83 Å³ per atom, 5.68 g/cm³", "Neighbours: Ga1 has 1 Ga at 2.44 Å and 3 Te (2 at 2.69 and 1 at 2.70 Å) [GaTe₃, with angles of 99 and 111°]. Ga2 has 1 Ga at 2.43 Å and 3 Te at 2.67 Å [GaTe₃, with angles of 100 and 105°]. Ga3 has 1 Ga at 2.43 Å and 3 Te (1 at 2.65 and 2 at 2.68 Å) [GaTe₃, with angles of 99 and 106°]. Te1 has 3 Ga (2 at 2.68 and 1 at 2.70 Å). Te2 has 3 Ga (1 at 2.65 and 2 at 2.67 Å). Te3 has 3 Ga (1 at 2.67 and 2 at 2.69 Å).", "The strongest bonds, judged by their lengths, form layers, and the shortest contact between those is Te–Te at 3.67 Å.", "DFT ends in this structure both from the starting structure and from a learned potential's guess.", "Formation energy: −0.295 eV per atom, from α-Ga (space group Cmce) and trigonal Te (space group P3_121).", "Magnetism: no moments survive from a start with parallel spins.", "Band gap (revPBE+D3): 0.82 eV, indirect, from the zone-boundary point k = (1, 0, −0.5) to a point near k = (0.93, 0, −0.29). At their nearest, the two edges' k-points lie 0.13 Å⁻¹ apart. The least direct gap is 0.84 eV, at the zone-boundary point k = (1, 0, −0.5). Spin–orbit coupling, which is left out, may narrow this gap. In our tests on 257 tellurides, pooled over methods from PBE and r²SCAN to hybrids and G₀W₀, it took 0.2 eV off the gap in the median, and up to 0.6. Here k is in the reciprocal axes of the conventional cell."]}, "run_times": {"this_calculation": ["revPBE+D3 single point, 2 runs (12 atoms, 36 k-points, spin-polarised): 46 to 51 s each on 4 vCPUs (Intel Xeon).", "revPBE+D3 relaxation, 4 runs (12 atoms): from 40 s (25 k-points, 6 steps) to 3.5 min (36 k-points, 12 steps) on 4 vCPUs (Intel Xeon), summing to 6.0 min.", "revPBE+D3 relaxation (12 atoms, 120 k-points, 5 steps): 77 s on 16 vCPUs (Intel Xeon).", "revPBE+D3 single point with band energies (12 atoms, 81 k-points, bands at 131 k-points): 37 s on 16 vCPUs (Intel Xeon).", "revPBE+D3 single point with band energies, 2 runs (12 atoms, 81 k-points): 18 s (bands at 10 k-points) and 29 s (bands at 41 k-points) on 4 vCPUs (Intel Xeon).", "s-dftd3, D3 dispersion energies at several volumes (12 atoms): 1 s on 4 vCPUs (Intel Xeon).", "Together these used 64 vCPU-minutes."]}}